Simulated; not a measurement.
{"formula": "PrRuO3", "space_group": "Pnma", "property": "refractive index and optical absorption", "method": {"name": "r²SCAN by independent particles, moved to HSE06's gap, without excitons, local fields, phonons or spin–orbit coupling", "program": "our DFT code", "known_error": "We have no test on magnets or with 4f electrons held in the core, and in our tests on 54 other crystals with direct gaps over 1.2 eV, it missed the refractive index measured below the gap by 3% on average."}, "notes": ["The onsets share the error of HSE06's gap. In our one test on a magnet of a 4d or 5d metal HSE06's gap was about 2 eV wider than the measured one, and in 44 magnetic insulators of 3d metals it missed by 0.7 eV on average.", "Coordinates of k are in the reciprocal axes of the conventional cell.", "The remaining notes are on the crystal's structure and ground state.", "Pr is calculated as trivalent, with its 4f electrons held in the core, so their moment and levels are left out. Its PAW file is pslibrary's, regenerated with an added f projector that was set by agreement with VASP.", "Pr's filled 4f level can really lie above the anions' bands, and narrow the gap greatly.", "r²SCAN can choose the wrong magnetic order, or give one to a crystal that really has none."], "caution": "Some of these results are doubtful; see the notes after them.", "values": {"refractive_index_at_long_wavelengths": 2.98, "electronic_permittivity": 8.88, "refractive_index_at_589_nm": 2.65, "refractive_index_at_589_nm_by_polarisation": {"along a": 2.79, "along b": 2.14, "along c": 2.95}, "birefringence_at_long_wavelengths": 0.075, "birefringence_at_589_nm": 0.81, "abbe_number": null, "onset_of_direct_absorption_at_1_per_μm_eV": 1.75, "onset_above_band_gap_eV": 0.11, "onset_of_direct_absorption_at_10_per_μm_eV": 1.91, "direct_absorption_at_589_nm_per_μm": 35, "efficiency_of_an_ideal_solar_cell_0.5_μm_thick_by_direct_absorption_percent": 25.7}, "structure": {"cell": {"a": 6.017, "b": 7.743, "c": 5.332}, "sites": [["Pr", "4c", 0.0731, 0.25, 0.4723], ["Ru", "4a", 0, 0, 0], ["O", "4c", 0.4589, 0.25, 0.6011], ["O", "8d", 0.1953, 0.5472, 0.688]], "relaxed_in": "r²SCAN", "starting_structure": "a calculated one from the Materials Project"}, "ground_state": {"method": "r²SCAN", "program": "our DFT code", "energy_above_hull_meV_per_atom": 49, "magnetic_order_without_4f_moments": "antiferromagnetic"}, "notes_on_the_results": {"notes": ["Every transition is moved up by 1.46 eV, which makes the least direct gap 1.75 eV, as in HSE06. The band gap in HSE06 is 1.64 eV, and without phonons nothing is absorbed between the two.", "The transition across r²SCAN's least direct gap, at a point near k = (0.32, 0.43, 0), is forbidden or nearly so: its Kane energy 2|p|²/m is under 0.01 eV. The first transition at that point whose mean Kane energy is 1 eV or more lies 1.69 eV higher.", "The polarisations' onsets lie close together: their spread, from where one reaches 1 per μm to where all do, is 0.04 eV.", "Up to 9 eV, the mean ε₂, smoothed, has peaks of 13 at 2.0 eV and 8.6 at 3.4 eV.", "Light of 589 nm lies above the direct gap, so the index there is the real part of a complex one, which we haven't tested and which can change fast with the wavelength. The mean index doesn't rise from 656 nm to 486, where it is 4.41 and 2.48, so it has no Abbe number.", "Sunlight (AM1.5G) offers 24.4 mA/cm² above the band gap of 1.64 eV, of which a film 500 nm thick on a mirror, with no reflection at its front, absorbs 20.9 by direct transitions. With only the radiative loss of a perfect absorber with that gap, a film's efficiency would be 25.7%. That is as uncertain as the absorption near the edge.", "The shift exceeds the gap that it corrects, so the strength of the absorption near the edge is uncertain. Where that absorption is strong, the index is uncertain too, even at long wavelengths. In a magnet one shift for all transitions is crude, and those within an ion's own shell, which colour many such crystals, are missing. The 4f electrons of Pr are held in the core, so every transition from or to them is missing, and the real crystal can absorb light below these onsets.", "HSE06 can hold up moments and open a false gap in a compound of a 4d or 5d metal that is really a metal, as many ruthenates and molybdates are.", "The remaining notes are on the crystal's structure and ground state.", "Against the structure on which the magnetic orders were first compared, the lowest one's relaxation shifts atoms by up to 0.06 Å.", "Without a U, the gap in r²SCAN of a compound with moments on an open d shell can be several times too narrow.", "The ground state leaves out spin–orbit coupling, which is strong on Ru, and can change or remove the moments, and with them the order and any gap."]}, "run_times": {"this_property": ["Our DFT code, HSE06 single point with band energies (20 atoms, 36 k-points, bands at 11 k-points, spin-polarised): 12 min on 16 vCPUs (AMD EPYC).", "Our DFT code, r²SCAN single point with independent-particle optics, 2 runs (20 atoms, 192 k-points, spin-polarised): 57 s (1 k-point for the optics, 64 empty bands) and 12 min (96 empty bands) on 16 vCPUs (AMD EPYC).", "Together these used 6.6 vCPU-hours."]}}